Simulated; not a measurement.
{"formula": "Cu2NiSe4", "space_group": "P-1", "property": "magnetocrystalline anisotropy and orbital moments", "method": {"name": "r²SCAN with spin–orbit coupling, in the projected form, by second variation, summed by tetrahedra", "program": "dft", "known_error": "On 20 ferromagnetic metals in our tests, given their measured structures and orders, it had the measured easy direction for 16 and the anisotropy constant within a factor of two for 10, but another order can reverse its sign. r²SCAN has no unique form for spins that can tilt. On 60 random magnets with small cells, in the DFT code but with smearing, older PAW data and coarser k-meshes, the spin–orbit part in its multicollinear form, which we trust less, differed from the projected form's by a median of 21%, and had the other sign for 6. In the projected form, second variation came within 10% of self-consistent runs for 56 of the 58 of those that had both."}, "notes": ["The anisotropy is for 0 K, and includes the dipolar energy. We haven't tested the orbital moments against measurements.", "The remaining notes are on the crystal's structure and ground state.", "Without a U, r²SCAN can turn an insulating sulfide or selenide with moments into a metal, as r²SCAN did GaV₄S₈ in our tests, though most such metals had no gap in HSE06 either.", "r²SCAN can give a metal moments that are too large, or that the real one lacks, and can choose the wrong order."], "caution": "The crystal's structure or ground state is in some doubt; see the notes after the results.", "structure": {"cell": {"a": 3.841, "b": 5.999, "c": 6.084, "alpha": 66.37, "beta": 84.37, "gamma": 78.08}, "sites": [["Cu", "2i", 0.3986, 0.4231, 0.332], ["Ni", "1a", 0, 0, 0], ["Se", "2i", 0.0543, 0.7887, 0.4339], ["Se", "2i", 0.4246, 0.254, 0.023]], "relaxed_in": "r²SCAN", "starting_structure": "a calculated one from the Alexandria database"}, "values": {"anisotropy_constant_MJ_per_m3": 0.12, "anisotropy_energy_meV_per_magnetic_atom": 0.094, "easy_axis": "[1 −0.71 0.92]", "hard_axis": "[1 0.53 −0.37]", "direction_is_clear_of_the_k_point_error": true, "spin_magnetisation_T": 0.06, "orbital_moments_μB": {"spins along [1 −0.71 0.92]": {"Ni": 0.041}, "spins along [−0.96 1 0.78]": {"Ni": 0.039}}}, "ground_state": {"method": "r²SCAN", "program": "dft", "energy_above_hull_meV_per_atom": 64, "magnetic_order": "ferromagnetic", "kind_of_order_is_decided_in_this_method": false}, "notes_on_the_results": {"notes": ["Spin–orbit coupling is added to the collinear state by second variation. In r²SCAN the spin moments within atomic spheres are Ni 0.66 μB.", "The easiest direction is [1 −0.71 0.92]. Spins along [−0.96 1 0.78] cost 0.094 meV per magnetic atom more, and along [1 0.53 −0.37], the hardest, 0.113. The barrier between the first two is K = 0.119 MJ/m³, to within about 0.011 from the k-points and how they are summed.", "In meV per magnetic atom, the energy along [−0.96 1 0.78] less that along [1 −0.71 0.92] is made of +0.096 from spin–orbit coupling in second variation with smearing, −0.003 from removing the smearing and +0.000 from the dipolar fields between the atoms (without a sample's shape). Half the change in each element's spin–orbit energy is Cu +0.023, Ni +0.002, Se +0.072. That splits what two elements cause together equally between them, and would add up to the first part if second order were exact.", "Orbital moments are means over a site's atoms, projected on orthogonalised (Löwdin) atomic orbitals, in second variation, and positive where parallel to the atom's spin.", "The anisotropy field 2|K|/M would be 4.7 T and the hardness 6.06, but no field, magnetic hardness or energy product is given as a value where μ₀M is under 0.2 T.", "The dipolar part is summed over the spin density of the run without spin–orbit coupling. It leaves out each atom's field on itself, taking an atom to be all the points that lie nearest to it.", "In its projected form, r²SCAN sees the spin density only along the direction that is being tested, so a tilt of the spins away from that direction has no exchange field.", "The finest k-mesh has 2,800 points. The directions' energies are summed on it by tetrahedra, which have no smearing but converge more slowly with the k-mesh. The density, the spin and orbital moments and the elements' shares have a Gaussian smearing of 0.1 eV. The PAW data and the cutoff, of 528 eV, are the defaults of the DFT code.", "The remaining notes are on the crystal's structure and ground state.", "Started from a learned potential's guess instead, DFT relaxes the crystal into another form, with space group P2/m and 18.74 Å³ per atom, which is 22 meV per atom lower, and which the energy above the hull doesn't count.", "The magnetic order is undecided, since the lowest states are too close to rank with confidence."]}, "run_times": {"this_property": ["r²SCAN single point (7 atoms, 350 k-points, spin-polarised): 32 s on 8 vCPUs (Intel Xeon).", "NumPy and SciPy, dipolar sum over the spin density: 2 s on 8 vCPUs (Intel Xeon).", "r²SCAN single point with force-theorem magnetic anisotropy, continued from the converged state (7 atoms, 350 k-points, 2,800-point k-mesh for the non-self-consistent bands, spin-polarised): 4.8 min on 8 vCPUs (Intel Xeon).", "Together these used 43 vCPU-minutes."]}}